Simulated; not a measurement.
{"formula": "BaPb3", "space_group": "R-3m", "property": "relaxed structure and formation energy", "method": {"name": "r²SCAN", "program": "our DFT code", "known_error": "On alloys and other crystals with few anions or none in our tests, it missed measured formation enthalpies by 0.05 eV per atom and volumes by 1.5% on average. Its competing phases and elements may have used one too. Put on one zero, their energies agreed within 0.13 meV per atom in nine of ten, but about one magnetic run in fifty ended in another state."}, "notes": ["A learned potential took the relaxation's first steps, and DFT finished it. No distortion of lower symmetry was looked for, except any that an order of spins or orbitals brings, so the crystal may be unstable against one.", "The hull is built from a list of measured and predicted phases of these elements, in the same method. Most of those were relaxed by a learned potential and then loosely by DFT, which in a few left the potential's cell as it was.", "Without spin–orbit coupling, which lowers free atoms of Tl, Pb, Bi and Po, the cohesive energy is too high.", "The states at the Fermi level are averaged over about 0.1 eV.", "A label such as Ba1 counts that element's sites, in the structure's order.", "The formation energy is relative to bcc Ba and fcc Pb.", "A real form can lie above another if it is made at high pressure or temperature. DFT can also misrank two forms, as r²SCAN puts rutile above anatase, and hcp Co above bcc."], "values": {"formation_energy_eV_per_atom": -0.493, "energy_above_hull_meV_per_atom": 7, "cohesive_energy_eV_per_atom": 3.12, "band_gap_eV": 0.0, "states_at_fermi_level_per_eV_per_atom": 0.49, "unenhanced_sommerfeld_coefficient_mJ_per_K2_per_mol_of_atoms": 1.16, "density_g_per_cm3": 9.2, "volume_Å3_per_atom": 34.25, "magnetic_order": "none", "formation_energy_with_spin_orbit_eV_per_atom": -0.539, "band_gap_with_spin_orbit_eV": 0.0, "states_at_fermi_level_with_spin_orbit_per_eV_per_atom": 0.49, "dimensions_of_bonding": 3, "is_polar": false, "nearest_neighbours_Å": {"Pb–Pb": 3.19, "Ba–Pb": 3.68}, "neighbours": {"Ba1": "12 Pb (6 at 3.71 and 6 at 3.74 Å) [cuboctahedron]", "Ba2": "12 Pb (3 at 3.68, 3 at 3.71 and 6 at 3.73 Å) [anticuboctahedron]", "Pb1": "8 Pb (4 at 3.47 and 4 at 3.71 Å) and 4 Ba at 3.71 Å", "Pb2": "6 Pb (2 at 3.19 and 4 at 3.47 Å) and 4 Ba (1 at 3.68, 2 at 3.73 and 1 at 3.74 Å)"}, "lowest_mixture_of_other_formulas": [{"formula": "BaPb2", "space_group": "P-3m1", "share_of_atoms": 0.75, "formation_energy_eV_per_atom": -0.648, "structure_is_by_analogy": true}, {"formula": "Pb", "share_of_atoms": 0.25}], "energy_above_that_mixture_meV_per_atom": -7}, "measured": ["The measured Debye temperature is 133 K, from the low-temperature heat capacity, on a single crystal (Kong et al., arXiv:1805.09835, 2018).", "The measured electron–phonon coupling is 0.64, by McMillan's formula from the critical temperature, on a single crystal (Kong et al., arXiv:1805.09835, 2018).", "The measured superconducting critical temperature is 2.2 K, by heat capacity, on a single crystal (Kong et al., arXiv:1805.09835, 2018).", "Measured: density 9.62 g/cm³ (Mg3In type, single crystal, X-ray density, single-crystal X-ray diffraction).", "Measured: formation enthalpy -42 kcal/mol (298 K).", "Measured: formation enthalpy -176 kJ/mol."], "structure": {"cell": {"a": 7.429, "c": 25.802}, "sites": [["Ba", "3a", 0, 0, 0], ["Ba", "6c", 0, 0, 0.2162], ["Pb", "9e", 0.5, 0, 0], ["Pb", "18h", 0.143, 0.857, 0.5569]], "relaxed_in": "r²SCAN", "before_relaxation": {"source": "a calculated one from the Materials Project", "space_group": "R-3m", "cell": {"a": 7.422, "c": 26.113}, "sites": [["Ba", "3a", 0, 0, 0], ["Ba", "6c", 0, 0, 0.2168], ["Pb", "9e", 0.5, 0, 0], ["Pb", "18h", 0.1421, 0.8579, 0.5573]]}}, "notes_on_the_results": {"notes": ["The values with spin–orbit coupling rest on a further run, with no atom moved. All the others leave it out. In our tests on six compounds, our DFT code and VASP differed by 0.01 eV per atom on average in the coupling's effect on the formation energy. The coupling's change in the states at the Fermi level is only rough, above all near a band's edge, since its tetrahedra aren't corrected for the bands' curvature.", "The crystal lies 7 meV per atom above another structure of this formula, one from OQMD in space group P4mm. That structure has a formation energy of −0.499 eV per atom and 35.2 Å³ per atom, and is listed with 4 atoms in its primitive cell. On its own mesh of k-points, that structure's gap is zero in r²SCAN.", "The relaxed crystal is itself among the listed phases, one from the Materials Project, and the Materials Project or the COD lists a sample in its space group.", "No lower state came from starting with parallel or opposed spins."]}, "run_times": {"relaxation_and_ground_state": ["Our DFT code, r²SCAN single point, 6 runs (12 atoms): from 15 s (108 k-points, light settings) to 29 s (245 k-points) on 4 vCPUs (AMD EPYC), summing to 2.1 min.", "Our DFT code, r²SCAN single point, 4 runs (spin-polarised, light settings): from 13 s (12 atoms, 108 k-points) to 37 s (24 atoms, 54 k-points) on 16 vCPUs (AMD EPYC), summing to 92 s.", "Our DFT code, r²SCAN relaxation (12 atoms, 108 k-points, 4 steps): 11 s on 16 vCPUs (AMD EPYC).", "Our DFT code, r²SCAN single point with band energies (12 atoms, 128 k-points, bands at 90 k-points): 16 s on 16 vCPUs (AMD EPYC).", "Our DFT code, r²SCAN single point with density of states (12 atoms, 4×4×4 k-mesh, 8×8×8 k-mesh for the density of states): 10 s on 16 vCPUs (AMD EPYC).", "Our DFT code, r²SCAN+SOC single point with density of states (12 atoms, 4×4×4 k-mesh, 8×8×8 k-mesh for the density of states): 35 s on 16 vCPUs (AMD EPYC).", "Together these used 52 vCPU-minutes."]}}